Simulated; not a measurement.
{"formula": "CaCdSn2Se4", "space_group": "P2/m", "property": "point defect", "of": {"defect": "In on Cd's site"}, "method": {"name": "r²SCAN+rVV10 supercell at one k-point, searched from several starting structures in PBEsol, corrected for its size, and set against HSE06's band edges", "program": "VASP 6.6.1, with our DFT code for the band edges and the permittivity, and pydefect 0.10.1 for the correction", "known_error": "Twenty donors' levels were 0.15 eV from measured ones on average, but the seven deeper than 0.1 eV were 0.4 off and the worst 1.4; formation energies were 0.5 eV off for Schottky and Frenkel pairs, nearly all in halides, and a like calculation of neutral oxygen vacancies was 0.8 eV off; those tests had no host whose gap r²SCAN closes."}, "notes": ["Charges from +1 to −1 were calculated, in a supercell of 48 atoms whose images lie 11.0 Å apart. There, at one mean-value k-point, away from Γ, VASP relaxed eleven defect structures with PBEsol, and then, with r²SCAN+rVV10, the best at each charge that the defect held. A relaxation stops, often at its first step in the second functional, once it is predicted to gain under 4 meV more in the first or 8 meV in the second, and that gain is counted. One that runs out of steps may have up to 50 meV left. The size correction (after Kumagai and Oba) uses a static permittivity of 91 to 124 by axis, from our DFT code's perturbation theory with r²SCAN. That functional gives this crystal next to no gap, so the permittivity is a rough one, from a coarse k-mesh that avoids the points of high symmetry, and with the response to a field in HSE06.", "The values leave out spin–orbit coupling."], "caution": "Some of these results are doubtful; see the notes after them.", "structure": {"cell": {"a": 7.232, "b": 4.174, "c": 7.271, "beta": 109.65}, "sites": [["Ca", "1a", 0, 0, 0], ["Cd", "1e", 0.5, 0.5, 0], ["Sn", "1f", 0, 0.5, 0.5], ["Sn", "1g", 0.5, 0, 0.5], ["Se", "2m", 0.2599, 0, 0.764], ["Se", "2n", 0.2494, 0.5, 0.2411]], "relaxed_in": "r²SCAN+rVV10", "starting_structure": "a calculated one from the Alexandria database"}, "values": {"host_band_gap_eV": 0.27, "stable_charges": [1, 0], "transition_levels": [{"charges": "+1/0", "above_valence_band_eV": 0.27, "below_conduction_band_eV": 0.0, "kind": "shallow donor"}], "formation_energy_with_fermi_level_at_valence_band_top_eV": {"+1": 0.0, "0": 0.28}, "formation_energy_with_fermi_level_in_mid_gap_eV": 0.14, "growth_for_these_energies": {"favours_the_defect": "most", "chemical_potentials_from_elements_at_0_K_eV": {"In": -0.44, "Cd": -0.56}, "in_equilibrium_with": ["the phases into which the crystal would decompose, in its place", "solid CdSe from the Materials Project", "solid SnSe from the Materials Project", "solid CdIn₂Se₄ from the Materials Project", "solid In₄SnSe₄ from the Materials Project"]}}, "ground_state": {"method": "r²SCAN+rVV10", "program": "our DFT code", "energy_above_hull_meV_per_atom": 81, "magnetic_order": "none"}, "notes_on_the_results": {"notes": ["Aligned by the mean electrostatic potential, HSE06's valence-band top lies 0.16 eV below r²SCAN+rVV10's, and its conduction-band bottom 0.14 eV above r²SCAN+rVV10's, whose bands overlap by 0.03 eV with the supercell's settings. Since its bands meet or nearly do, r²SCAN+rVV10's edges needn't be the same states as HSE06's, so whatever rests on them is rough. Unless it is said below, a deep level stays put while those edges move, so its depth changes by that edge's shift.", "The level (+1/0) is shallow: no deeper state of its electron was found by a search that began in PBEsol, and a hydrogen-like model with a calculated band mass of 0.19 free-electron masses binds it by under 0.01 eV.", "At a charge of +1, it has 6 Se at 2.78 to 2.89 Å, where Cd had 6 Se at 2.88 to 2.91 Å.", "These energies put the crystal 81 meV per atom above its competing phases of other formulas, so it is taken as level with them, which narrows the chemical potentials' range or fixes them.", "With the Fermi level at the valence-band top, the formation energy is 1.02 eV at a charge of −1. By these runs that charge is never stable, and in a larger cell the defect may not keep it.", "No growth is in equilibrium with so unstable a crystal. Its own atoms' chemical potentials are on average 0.08 eV higher than those that are used, and one element's may be many times that, which would shift the formation energies, but not the levels.", "With so narrow a gap in r²SCAN the bands are far from parabolic, so the band mass is rough, and so is a shallow level's depth. Only the nearest neighbours are listed, so longer bonds may be left out.", "The remaining notes are on the crystal's structure and ground state.", "The ground state's bands, in r²SCAN+rVV10, touch or overlap only slightly, and that functional can close a real gap."]}, "run_times": {"this_property": ["Our DFT code, r²SCAN single point, 2 runs (8 atoms): 12 s (48 k-points) and 30 s (200 k-points) on 4 vCPUs (Intel Xeon).", "Our DFT code, r²SCAN single point with band energies, 2 runs (8 atoms, 120 k-points): 12 s (bands at 193 k-points) and 49 s (bands at 951 k-points) on 16 vCPUs.", "Our DFT code, r²SCAN single point with band energies, 2 runs (8 atoms): 22 s (120 k-points, bands at 10 k-points) and 24 s (96 k-points, bands at 4 k-points) on 4 vCPUs (Intel Xeon).", "Our DFT code, HSE06 single point with band energies, 2 runs (8 atoms, 80 k-points): 1.9 min (bands at 2 k-points) and 3.8 min (bands at 5 k-points) on 16 vCPUs.", "Our DFT code, r²SCAN DFPT permittivity and Born charges with their ground state (8 atoms, 48 k-points): 2.9 min on 16 vCPUs (Intel Xeon).", "Our DFT code, HSE06 DFPT permittivity and Born charges with their ground state (8 atoms, 48 k-points): 14 min on 32 vCPUs (Intel Xeon).", "Our DFT code, r²SCAN DFPT Γ-point phonons with their ground state (8 atoms, 48 k-points): 8.3 min on 16 vCPUs (Intel Xeon).", "pydefect, finite-size charge corrections, 11 runs: 2 to 4 s each on 4 vCPUs (AMD EPYC), summing to 31 s.", "Its runs, timed or not, include those on the perfect crystal, and any on an element, but not those behind its hull of competing phases."]}}